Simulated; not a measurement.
{"formula": "C16H12N2NiO8S4", "space_group": "P-1", "property": "orbital make-up of the electronic states", "method": {"name": "r²SCAN+rVV10, with Löwdin's projections of the states", "program": "our DFT code", "known_error": "In our tests on 61 crystals, our DFT code and VASP agreed within 0.05 eV on a centre and 1 point on a share nine times in ten, but another choice of orbitals often changes a share by 10 to 60% of itself, and typically moves a centre by 0.1 eV, or by 0.3 for an early metal's d and 0.7 for a metal's p."}, "notes": ["Our DFT code projects the states on free atoms' orbitals, made orthogonal by Löwdin's method, and our own script averages over energy, so counts and shares are approximate.", "A shell's centre is the mean energy of the middle 80% of its filled states, over all its element's atoms, and its marks are the means around their 10% and 90% points. Its count includes its share of the bonds, so a formally empty shell has one too.", "Energies are from the valence-band top, and states are counted down to −12 eV. A shell may have gaps between its marks, so its centre is a mean and needn't be a level. Weight in a distant band can pull a mark far out, and the centre too.", "The shares of the highest filled and the lowest empty state are means over any states that are degenerate with them. Those within 0.3 eV can differ, since a flatter band nearby can outweigh that state.", "The rest of the states lies in shells that aren't named, such as most elements' outer s, or in no orbital, as between the atoms. Most metals' empty p shells aren't projected on, so their neighbours' counts and shares take in part of that weight."], "caution": "Some of these results are doubtful; see the notes after them.", "structure": {"cell": {"a": 6.959, "b": 7.359, "c": 9.917, "alpha": 77.44, "beta": 71.78, "gamma": 86.92}, "sites": [["N", "2i", 0.4444, 0.5951, 0.6846], ["H", "2i", 0.1197, 0.8956, 0.4821], ["H", "2i", 0.1911, 0.5271, 0.8641], ["H", "2i", 0.2945, 0.329, 0.0533], ["H", "2i", 0.3047, 0.3294, 0.4945], ["H", "2i", 0.4678, 0.4897, 0.2612], ["H", "2i", 0.4893, 0.8737, 0.3625], ["Ni", "1a", 0, 0, 0], ["C", "2i", 0.0939, 0.263, 0.2424], ["C", "2i", 0.1251, 0.7155, 0.6826], ["C", "2i", 0.1599, 0.7085, 0.2173], ["C", "2i", 0.2123, 0.8105, 0.5401], ["C", "2i", 0.247, 0.606, 0.7539], ["C", "2i", 0.3382, 0.7486, 0.0776], ["C", "2i", 0.4189, 0.7986, 0.4728], ["C", "2i", 0.4662, 0.3113, 0.4516], ["O", "2i", 0.1492, 0.3529, 0.1049], ["O", "2i", 0.1815, 0.5949, 0.3219], ["O", "2i", 0.2056, 0.1705, 0.302], ["O", "2i", 0.4947, 0.6595, 0.0779], ["S", "2i", 0.0599, 0.1729, 0.7848], ["S", "2i", 0.3096, 0.9119, 0.935]], "relaxed_in": "r²SCAN+rVV10", "starting_structure": "a measured one from the Crystallography Open Database"}, "values": {"filled_shells": {"N 2p": {"electrons_per_atom": 3.0, "centre_eV": -7.48, "lower_mark_eV": -11.1, "upper_mark_eV": -3.8}, "H 1s": {"electrons_per_atom": 0.5, "centre_eV": -7.54, "lower_mark_eV": -11.0, "upper_mark_eV": -5.0}, "Ni 3d": {"electrons_per_atom": 8.8, "centre_eV": -1.06, "lower_mark_eV": -3.3, "upper_mark_eV": 0.0}, "C 2p": {"electrons_per_atom": 2.3, "centre_eV": -6.42, "lower_mark_eV": -10.1, "upper_mark_eV": -3.0}, "O 2p": {"electrons_per_atom": 4.6, "centre_eV": -4.9, "lower_mark_eV": -8.6, "upper_mark_eV": -2.0}, "S 3p": {"electrons_per_atom": 4.3, "centre_eV": -3.0, "lower_mark_eV": -7.1, "upper_mark_eV": -1.1}}, "shares_within_0.3_eV_of_the_valence_band_top_percent": {"Ni 3d": 75, "S 3p": 12, "O 2p": 6, "C 2p": 4, "the rest": 3}, "shares_within_0.3_eV_of_the_conduction_band_bottom_percent": {"C 2p": 49, "O 2p": 27, "S 3p": 14, "N 2p": 3, "the rest": 6}, "shares_of_the_highest_filled_state_percent": {"Ni 3d": 66, "S 3p": 23, "C 2p": 5, "O 2p": 4, "the rest": 1}, "shares_of_the_lowest_empty_state_percent": {"C 2p": 45, "O 2p": 31, "S 3p": 16, "N 2p": 1, "the rest": 7}}, "ground_state": {"method": "r²SCAN+rVV10", "program": "our DFT code", "energy_above_hull_meV_per_atom": 208, "magnetic_order": "none"}, "notes_on_the_results": {"notes": ["What a shell has below the lowest energy that is counted, as in the 2s bands of N, O and F, is left out, so its count can be short. That limit may run through a band here, so the marks and centres of N 2p, H 1s and C 2p may depend on it.", "The remaining notes are on the crystal's structure and ground state.", "In our tests on crystals of molecules, so narrow a gap in r²SCAN+rVV10 was typically 40 to 50% narrower than HSE06's."]}, "run_times": {"this_property": ["Our DFT code, r²SCAN+rVV10 single point with density of states (43 atoms, 48 k-points, 432-point k-mesh for the density of states): 95 s on 16 vCPUs (AMD EPYC)."]}}